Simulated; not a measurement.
{"formula": "BaSrMgSb2", "space_group": "Cmc2_1", "property": "lattice thermal conductivity", "of": {"temperature_K": 600}, "method": {"name": "the phonons' Boltzmann equation with three-phonon, four-phonon and isotope scattering, and wave-like tunnelling between branches, on forces from r²SCAN+rVV10", "program": "The DFT code, phono3py 4.13 and FourPhonon 1.3, with our own scripts for the force constants", "known_error": "In our test of r²SCAN near 300 K on 44 crystals that are bonded in three dimensions, it lay typically 13% above single crystals' measured values and 50% above polycrystals', and one in ten was off by a factor of 2."}, "notes": ["The crystal is taken as perfectly ordered, and any mixing of its elements on one kind of site, as in a solid solution, would usually lower the conductivity, and greatly if their masses differ widely.", "The conductivity is a mean over directions, for the perfect lattice as it is at 0 K, whether or not that survives to this temperature.", "The force constants were fitted to the forces in 142 randomly displaced supercells, with Born charges found by perturbation theory with r²SCAN.", "The strongest bonds set the cubic forces' share, which says little of a loosely held atom.", "The carriers' medians are weighted by the heat that each mode carries, and that of the free path needn't be the product of the other two. These medians follow whichever modes still carry the heat, so more scattering can raise them.", "Branches are counted from the lowest at each wavevector.", "The phonons' mesh has 810 wavevectors, and a listed mode's share of the heat is that of all its equivalent wavevectors together. The modes nearest Γ also stand for the longer waves that the mesh misses, so their shares, and those of the lowest frequencies, depend on the mesh.", "Tunnelling between branches is in the conductivity, and is left out of the shares of the heat and of the medians.", "An element's sites are numbered in the order in which the structure lists them.", "Wavevectors q are in the reciprocal axes of the conventional cell. After ≡ comes the shortest equivalent one.", "The values leave out spin–orbit coupling.", "The remaining notes are on the crystal's structure and ground state.", "Without spin–orbit coupling, a narrow gap in r²SCAN+rVV10 of a compound of Sb, Te, Hg or Tl can be too wide as well as too narrow.", "With spin–orbit coupling a gap in r²SCAN+rVV10 is usually too narrow, so it needn't be nearer the real one than the gap without."], "values": {"conductivity_W_per_m_K": 0.97, "conductivity_by_axis_W_per_m_K": {"a": 1.3, "b": 0.77, "c": 0.88}, "isotopically_pure_conductivity_W_per_m_K": 0.98, "conductivity_in_100_nm_grains_W_per_m_K": 0.81, "conductivity_by_axis_within_one_100_nm_grain_W_per_m_K": {"a": 1.0, "b": 0.63, "c": 0.74}, "frequency_below_which_heat_is_carried_in_100_nm_grains_cm-1": {"50%": 43, "90%": 92}, "percent_of_heat_by_the_lowest_three_branches_in_100_nm_grains": 61, "lattice_thermal_diffusivity_mm2_per_s": 0.84, "isochoric_heat_capacity_MJ_per_m3_K": 1.16, "heat_carriers": {"median_free_path_nm": 10, "median_speed_km_per_s": 1.7, "median_lifetime_ps": 5.7, "percent_of_heat_capacity_that_carries_half_the_heat": 1.4}, "frequency_below_which_heat_is_carried_cm-1": {"50%": 35, "90%": 87}, "percent_of_heat_by_frequency_cm-1": {"0 to 20": 23, "20 to 40": 33, "40 to 60": 20, "60 to 80": 12, "80 to 100": 6, "100 to 120": 3, "over 120": 3}, "percent_of_heat_by_branch": {"1": 21, "2": 21, "3": 26, "4": 6, "5": 4, "6": 4, "7 to 30": 19}, "modes_that_carry_the_most_heat": [{"branch": 3, "at": "q = (1/15, 0, 0)", "equivalent_wavevectors": 2, "frequency_cm-1": 19, "speed_km_per_s": 4.0, "lifetime_ps": 44, "percent_of_heat": 3.8}, {"branch": 2, "at": "q = (1/15, 1/3, 1/9)", "equivalent_wavevectors": 8, "frequency_cm-1": 19, "speed_km_per_s": 2.1, "lifetime_ps": 25, "percent_of_heat": 2.1}, {"branch": 3, "at": "q = (1/15, 0, 1/9)", "equivalent_wavevectors": 4, "frequency_cm-1": 25, "speed_km_per_s": 3.7, "lifetime_ps": 15, "percent_of_heat": 2.0}, {"branch": 3, "at": "q = (0, 0, 1/9)", "equivalent_wavevectors": 2, "frequency_cm-1": 13, "speed_km_per_s": 2.6, "lifetime_ps": 51, "percent_of_heat": 2.0}, {"branch": 3, "at": "q = (0, 1/3, 1/9)", "equivalent_wavevectors": 4, "frequency_cm-1": 26, "speed_km_per_s": 3.3, "lifetime_ps": 15, "percent_of_heat": 1.9}, {"branch": 3, "at": "q = (0, 1/3, 0)", "equivalent_wavevectors": 2, "frequency_cm-1": 21, "speed_km_per_s": 3.5, "lifetime_ps": 20, "percent_of_heat": 1.9}, {"branch": 1, "at": "q = (1/15, 0, 1/9)", "equivalent_wavevectors": 4, "frequency_cm-1": 11, "speed_km_per_s": 1.6, "lifetime_ps": 67, "percent_of_heat": 1.8}, {"branch": 3, "at": "q = (1/15, 1/3, 1/9)", "equivalent_wavevectors": 8, "frequency_cm-1": 34, "speed_km_per_s": 3.7, "lifetime_ps": 5.8, "percent_of_heat": 1.6}], "heat_capacity_weighted_anharmonic_linewidth_percent_of_frequency": 3.3, "cubic_forces_at_classical_thermal_displacements_percent_of_harmonic": 26, "four_phonon_percent_of_heat_carrying_phonons_scattering": 15, "tunnelling_percent_of_conductivity": 12}, "structure": {"cell": {"a": 4.859, "b": 18.619, "c": 7.819}, "sites": [["Ba", "4a", 0, 0.2013, 0], ["Sr", "4a", 0, 0.0248, 0.3027], ["Mg", "4a", 0, 0.4072, 0.1441], ["Sb", "4a", 0, 0.1652, 0.5544], ["Sb", "4a", 0, 0.4401, 0.5157]], "relaxed_in": "r²SCAN+rVV10", "starting_structure": "a calculated one, made by putting other elements into a structure from the Materials Project or the Crystallography Open Database and relaxing it with the learned potential PET-OMat"}, "ground_state": {"method": "r²SCAN+rVV10", "program": "dft", "energy_above_hull_meV_per_atom": 0, "magnetic_order": "none"}, "notes_on_the_results": {"notes": ["The conductivity would be 18% higher without four-phonon scattering, and 1% lower in the relaxation-time approximation.", "Our own correction for the longest sound waves, which phono3py's mesh samples poorly, gives 10% of the conductivity.", "The grains' walls are taken to scatter every phonon. The conductivity in grains includes 0.12 W/(m K) of tunnelling, which was calculated again with the walls' scattering added to the modes' widths. The values by axis within one grain include tunnelling.", "Tunnelling isn't calculated again for the mean values without four-phonon scattering and with one isotope of each element, but is held at 0.12 W/(m K).", "By the fitted force constants, the lowest optical mode at Γ is 56 cm⁻¹, with 60% of its kinetic energy on Ba and 34% on Sb (23% on Sb2 and 11% on Sb1); and the lowest mode of the waves that double the cell, at q = (1, 0, 1/2) ≡ (0, 1, 1/2), is 26 cm⁻¹, with 50% of its kinetic energy on Ba, 38% on Sb (29% on Sb1) and 10% on Sr. Under 40 cm⁻¹ the fit can be off by tens of cm⁻¹, and can hide a weak instability. A mode can be low because its atoms are heavy, so these shares needn't show which atom is held most loosely.", "A separate calculation of its harmonic spectrum, by frozen waves, found no imaginary mode at its own wavevectors."]}, "run_times": {"this_property": ["Drawing of randomly displaced supercells: 2 s on 4 vCPUs (AMD EPYC).", "r²SCAN+rVV10 single point, 146 runs: from 6 s (40 atoms, 4 k-points) to 24 s (50 atoms, 2×2×2 k-mesh) on 16 vCPUs (AMD EPYC), summing to 34 min.", "r²SCAN DFPT permittivity and Born charges with their ground state (10 atoms, 80 k-points, further k-points of its own for the field's response): 88 s on 16 vCPUs (AMD EPYC).", "phono3py and FourPhonon, phonon Boltzmann transport with three-phonon scattering and randomly sampled four-phonon processes, after a fit of force constants to given forces (10 atoms, 810 three-phonon q-points): 3.7 min on 16 vCPUs (AMD EPYC).", "Together these used 10 vCPU-hours."]}}